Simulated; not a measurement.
{"formula": "Sc2TeS2", "space_group": "Immm", "property": "point defect", "of": {"defect": "Mg on Sc's site"}, "method": {"name": "r²SCAN+rVV10 supercell at one k-point, searched from several starting structures in PBEsol, corrected for its size, and set against HSE06's band edges", "program": "VASP 6.6.1, with our DFT code for the band edges and the permittivity, and pydefect 0.10.1 for the correction", "known_error": "Twenty-four acceptors' levels were 0.26 eV from measured ones on average, and mostly too deep, and localised holes were up to 0.8 eV too deep; formation energies were 0.5 eV off for Schottky and Frenkel pairs, nearly all in halides, and a like calculation of neutral oxygen vacancies was 0.8 eV off."}, "notes": ["Charges from +1 to −1 were calculated, in a supercell of 50 atoms whose images lie 10.9 Å apart. There, at one mean-value k-point, away from Γ, VASP relaxed nine defect structures with PBEsol, and then, with r²SCAN+rVV10, the best at each charge that the defect held. A relaxation stops, often at its first step in the second functional, once it is predicted to gain under 4 meV more in the first or 8 meV in the second, and that gain is counted. One that runs out of steps may have up to 50 meV left. The size correction (after Kumagai and Oba) uses a static permittivity of 17 to 24 by axis.", "Only the nearest neighbours are listed, so longer bonds may be left out.", "The remaining notes are on the crystal's structure and ground state.", "Without spin–orbit coupling, a narrow gap in r²SCAN+rVV10 of a compound of Sb, Te, Hg or Tl can be too wide as well as too narrow."], "caution": "Some of these results are doubtful; see the notes after them.", "values": {"host_band_gap_eV": 1.53, "stable_charges": [0, -1], "further_charges_may_be_stable": true, "transition_levels": [{"charges": "0/-1", "above_valence_band_eV": 0.05, "below_conduction_band_eV": 1.47, "kind": "hole localised at the defect"}], "formation_energy_with_fermi_level_at_valence_band_top_eV": {"0": 1.26, "-1": 1.31}, "formation_energy_with_fermi_level_in_mid_gap_eV": 0.55, "growth_for_these_energies": {"favours_the_defect": "most", "chemical_potentials_from_elements_at_0_K_eV": {"Mg": -2.15, "Sc": -3.6}, "in_equilibrium_with": ["the phases into which the crystal would decompose, in its place", "elemental Te", "solid Sc₂S₃ from the Materials Project", "solid Sc₂Te₃ from the Materials Project", "solid MgSc₂S₄ from the Materials Project"]}, "unpaired_electrons": {"0": 1, "-1": 0}}, "structure": {"cell": {"a": 3.9, "b": 5.079, "c": 12.531}, "sites": [["Sc", "4i", 0, 0, 0.1707], ["Te", "2b", 0, 0.5, 0.5], ["S", "4j", 0.5, 0, 0.3044]], "relaxed_in": "r²SCAN+rVV10", "starting_structure": "a calculated one, made by putting other elements into a structure from the Materials Project or the Crystallography Open Database and relaxing it with the learned potential PET-OMat"}, "ground_state": {"method": "r²SCAN+rVV10", "program": "our DFT code", "energy_above_hull_meV_per_atom": 25, "magnetic_order": "none"}, "notes_on_the_results": {"notes": ["Aligned by the mean electrostatic potential, HSE06's valence-band top lies 0.19 eV below r²SCAN+rVV10's, and its conduction-band bottom 0.28 eV above r²SCAN+rVV10's, whose gap is 1.05 eV with the supercell's settings. These values leave out spin–orbit coupling, which narrows the ground state's gap by 0.08 eV. Unless it is said below, a deep level stays put while those edges move, so its depth changes by that edge's shift.", "At the level (0/−1) the hole is localised on a single Te (one with 1 Mg and 3 Sc neighbours). Its energy is taken from the orbital that it empties, in the distorted cell with that orbital filled, since r²SCAN would spread it out, and moves with the valence-band top from r²SCAN to HSE06. It isn't known whether the defect can turn positive, since no starting structure put a second hole into the first one's distortion.", "At a charge of −1, it has 4 S at 2.56 Å and 2 Te at 2.94 Å, where Sc had 4 S at 2.57 Å and 2 Te at 2.89 Å. At a charge of 0 the defect has the localised hole. 66% of its orbital is on one Te. The Te's 3 bonds to Sc, of 2.87 Å, lengthen by 0.13 Å, and its bond to Mg, of 2.94 Å, lengthens by 0.09 Å.", "These energies put the crystal 25 meV per atom above its competing phases of other formulas, which is within the functional's error, so it is taken as level with them, which narrows the chemical potentials' range or fixes them.", "These further numbers aren't settled. The distortion that traps the hole costs 0.33 eV, so that its light would peak at 1.14 eV.", "With the Fermi level at the valence-band top, the formation energy is 3.02 eV at a charge of +1. By these runs that charge is never stable, and in a larger cell the defect may not keep it.", "With the Fermi level less than 0.21 eV below the conduction-band bottom its energy is below zero, so it would form until it had pushed the Fermi level back."]}, "run_times": {"this_property": ["Our DFT code, r²SCAN single point, 2 runs (5 atoms): 5 s (72 k-points) and 12 s (320 k-points) on 4 vCPUs (AMD EPYC).", "Our DFT code, r²SCAN single point with band energies, 3 runs (5 atoms, 72 k-points): from 7 s (bands at 12 k-points) to 46 s (bands at 109 k-points) on 4 vCPUs, summing to 61 s.", "Our DFT code, HSE06 single point with band energies (5 atoms, 144 k-points, bands at 6 k-points): 1.8 min on 16 vCPUs (Intel Xeon).", "Our DFT code, r²SCAN single point with band energies (5 atoms, 243 k-points, bands at 4 k-points): 4 s on 4 vCPUs (AMD EPYC 9R45).", "Our DFT code, r²SCAN DFPT Γ-point phonons, permittivity and Born charges with their ground state (5 atoms, 144 k-points, 576-point k-mesh for the density and further k-points of its own for the field's response): 1.9 min on 4 vCPUs (Intel Xeon Platinum 8375C).", "pydefect, finite-size charge corrections, 16 runs: 2 to 5 s each on 4 vCPUs (AMD EPYC), summing to 47 s.", "Its runs, timed or not, include those on the perfect crystal, and any on an element, but not those behind its hull of competing phases."]}}